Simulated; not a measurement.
{"material": "amorphous Si₆₂N₃₈ at 2.305 g/cm³", "nominal_atomic_percent": {"N": 38.0, "Si": 62.0}, "how_its_cells_were_made": "Learned potentials (NEPs) cooled 6 melts of about 100 atoms (starting temperature 3100 to 3500 K) at 5.7 to 22 K/ps, at the stated density. Of several coolings of each, the amorphous one of lowest energy was annealed by the learned potential PET-MAD. The amorphous ones were 6 from NEP89. VASP, in r²SCAN+rVV10 without spin, then relaxed each glass's atoms at 0 K. Springs hindered gas molecules from forming while it was hot. The density is an input. So fast a quench leaves far more dangling bonds than a real film has, and the composition may really crystallise or unmix.", "cells": 6, "density": {"method": "It's an input.", "g_per_cm3": 2.3}, "pressure": {"method": "The static pressure at that density, in r²SCAN+rVV10 by our DFT code.", "known_error": "It was within 1.5 GPa of VASP's in 19 films. It depends on the quench, and isn't a prediction of a deposited film's stress.", "gpa": -5.0}, "thermal_conductivity": {"method": "Calculated by the harmonic theory of Allen and Feldman, in r²SCAN+rVV10 without spin, by our plane-wave PAW DFT code. That relaxed each cell's atoms again at its volume, to 0.003 eV/Å, and found its force constants by perturbation theory, at 500 eV and the k-point (¼, ¼, ¼). They were interpolated to 4×4×4 wavevectors, with the long-ranged forces of the Born charges. Those forces are left out in cells 1, 2, 3 and 5, and the levels there are smeared by 0.05 eV. A mode's diffusivity sums its couplings to the others by the heat flux, and we gave that sum's delta function a Gaussian's standard deviation of 1.3 to 1.4 meV, which is four spacings of the lower half of the modes. The modes have Bose–Einstein statistics, and the structure is frozen at every temperature. Anharmonicity, the long free paths of sound waves, any electrons' heat and a film's interfaces are left out.", "known_error": "It failed its check, and can read far too low. For 17 films of silicon nitride, silicon and carbon at room temperature, it gave a median 0.7 of the measured value, and 0.4 to 1.0 for eight in ten. It told them apart no better than one constant does. Hydrogenated silicon came out at a third of the measured value, and a bulk diamond-like carbon at under a tenth. Three carbon films read 0.8 to 1.5 at room temperature, and 0.4 to 0.9 at 100 K.", "numerical_tests": "In tests on ten networks' cells, more k-points moved the value at 300 K by 1% or less, and the Born charges' forces by up to 3%. Twice the atoms raised silicon's by 11%. VASP's force constants, with our own sum, agreed within about 1% in one cell.", "cautions": ["Some of these results are doubtful; see the notes after them."], "at_300_k_w_per_m_k": 0.817, "its_standard_error_over_the_cells": 0.02, "by_cell_at_300_k_w_per_m_k": {"1": 0.79, "2": 0.824, "3": 0.877, "4": 0.785, "5": 0.769, "6": 0.854}, "thermal_diffusivity_at_300_k_mm2_per_s": 0.491, "by_temperature_w_per_m_k": {"100 K": 0.389, "150 K": 0.566, "200 K": 0.684, "250 K": 0.763, "300 K": 0.817, "400 K": 0.882, "500 K": 0.919, "600 K": 0.941}, "notes_on_the_results": {"cautions": ["In every cell, halving or doubling the Gaussian changes the value at 100 K by 12 to 18%.", "Cell 3: Its response to a field was very uneven, or off by over 10% by the program's estimate, so it was run again without the field.", "Cell 5: It had an imaginary mode of 46.4 cm⁻¹ at Γ, and was pushed along that and relaxed again."]}}, "minimum_thermal_conductivity": {"method": "Cahill and Pohl's formula, for comparison, with the speeds of sound from Voigt's averages of VASP's r²SCAN+rVV10 elastic constants. For those a learned potential proposed how the ions follow a strain.", "known_error": "For 17 films, the value at 300 K was a median 0.75 of the measured one, and 0.55 to 1.5 for eight in ten. It told them apart no better than one constant does.", "longitudinal_and_transverse_speeds_km_per_s": [8.29, 5.03], "at_300_k_w_per_m_k": 1.2, "at_high_temperature_w_per_m_k": 1.6}, "thermodynamics": {"method": "Our harmonic sums over the same r²SCAN+rVV10 modes of our DFT code, at constant volume.", "known_error": "They weren't checked against measurements. They leave out anharmonicity, expansion, the glass transition and the configurational entropy.", "heat_capacity_j_per_g_k": {"100 K": 0.219, "150 K": 0.384, "200 K": 0.523, "250 K": 0.634, "300 K": 0.722, "400 K": 0.843, "500 K": 0.917, "600 K": 0.965}, "vibrational_entropy_at_300_k_j_per_k_and_mole_of_atoms": 13.9, "zero_point_energy_mev_per_atom": 88.7}, "vibrations": {"method": "Our sums over the same harmonic r²SCAN+rVV10 modes and Allen–Feldman diffusivities of our DFT code, with the cells pooled. A participation ratio is 1 where all atoms share a mode's energy equally.", "known_error": "They weren't checked against measurements. In four cells of various glasses, VASP's wavenumbers agreed within about 5 cm⁻¹ (root mean square). So small a cell describes the lowest band poorly, and overstates a localised mode's participation ratio.", "columns": ["per cent of the modes", "their mean diffusivity in mm²/s", "per cent of the conductivity at 300 K", "their mean participation ratio at Γ", "per cent of the infrared intensity at Γ, by the Born charges of cells 4 and 6"], "by_wavenumber_per_cm": {"0 to 100": [2.1, 2.09, 13.4, 0.19, 0.1], "100 to 200": [12.5, 0.729, 26.9, 0.36, 0.5], "200 to 300": [14.6, 0.624, 25.1, 0.48, 0.9], "300 to 400": [17.0, 0.454, 19.0, 0.47, 2.3], "400 to 500": [15.0, 0.279, 9.0, 0.38, 4.5], "500 to 600": [8.7, 0.201, 3.1, 0.29, 4.1], "600 to 700": [6.3, 0.135, 1.3, 0.23, 6.6], "700 to 800": [7.2, 0.072, 0.6, 0.12, 24.2], "800 to 900": [9.3, 0.12, 1.0, 0.17, 37.2], "900 to 1000": [5.7, 0.122, 0.5, 0.15, 16.2], "1000 to 1100": [1.5, 0.048, 0.0, 0.08, 3.4], "1100 to 1200": [0.2, 0.002, 0.0, 0.02, 0.0]}}, "notes_on_the_results": {"remarks": ["The cells that count have small voids, as 4% of their volume lies over 2.5 Å from any atom."]}, "run_times": ["r²SCAN+rVV10 relaxation, perturbation theory and Allen–Feldman sums in our DFT code, 4 runs (100 atoms): 591 to 1,150 s each on 16 vCPUs (AMD EPYC).", "r²SCAN+rVV10 relaxation, perturbation theory with a field and Allen–Feldman sums in our DFT code, 3 runs (100 atoms): 551 to 825 s each on 16 vCPUs (AMD EPYC)."]}